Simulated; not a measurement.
{"formula": "Ba2RhTaO6", "space_group": "Fm-3m", "property": "relaxed structure and formation energy", "method": {"name": "r²SCAN", "program": "dft", "known_error": "On oxides and halides in our tests, it missed measured formation enthalpies by 0.07 eV per atom and volumes by 1% on average. Its competing phases and elements may have used any of our builds. Put on one zero, their energies agreed within 0.13 meV per atom in nine of ten, but about one magnetic run in fifty ended in another state."}, "notes": ["A learned potential took the relaxation's first steps, and DFT finished it. No distortion of lower symmetry was looked for, except any that an order of spins or orbitals brings, so the crystal may be unstable against one.", "The values with spin–orbit coupling rest on a further run, with no atom moved. All the others leave it out.", "The hull is built from a list of measured and predicted phases of these elements, in the same method. Most of those were relaxed by a learned potential and then loosely by DFT, which in a few left the potential's cell as it was.", "In our tests the cohesive energies of 22 transition metals missed by 0.4 eV per atom on average, and a compound carries its elements' errors in proportion.", "The formation energy is relative to bcc Ba, fcc Rh, bcc Ta and O₂ molecules.", "In our tests on compounds of Rh, Ir, Pd, Pt or Au with oxygen or a halogen, the gap in r²SCAN was typically 30 to 50% narrower than HSE06's, which may itself be too wide."], "structure": {"cell": {"a": 8.101}, "sites": [["Ba", "8c", 0.25, 0.25, 0.25], ["Rh", "4a", 0, 0, 0], ["Ta", "4b", 0.5, 0.5, 0.5], ["O", "24e", 0.2546, 0, 0]], "relaxed_in": "r²SCAN", "before_relaxation": {"source": "a calculated one from the Alexandria database", "space_group": "Fm-3m", "cell": {"a": 8.192}, "sites": [["Ba", "8c", 0.25, 0.25, 0.25], ["Rh", "4a", 0, 0, 0], ["Ta", "4b", 0.5, 0.5, 0.5], ["O", "24e", 0.255, 0, 0]]}}, "values": {"formation_energy_eV_per_atom": -2.735, "energy_above_hull_meV_per_atom": 17, "cohesive_energy_eV_per_atom": 6.19, "band_gap_eV": 1.53, "gap_is_direct": true, "least_direct_gap_eV": 1.53, "density_g_per_cm3": 8.18, "volume_Å3_per_atom": 13.29, "magnetic_order": "none", "formation_energy_with_spin_orbit_eV_per_atom": -2.736, "band_gap_with_spin_orbit_eV": 1.48, "least_direct_gap_with_spin_orbit_eV": 1.48, "dimensions_of_bonding": 3, "is_polar": false, "nearest_neighbours_Å": {"Ta–O": 1.99, "Rh–O": 2.06, "Ba–O": 2.86}, "neighbours": {"Ba": "12 O at 2.86 Å [BaO₁₂ cuboctahedron]", "Rh": "6 O at 2.06 Å [RhO₆ octahedron]", "Ta": "6 O at 1.99 Å [TaO₆ octahedron]", "O": "1 Ta at 1.99 Å, 1 Rh at 2.06 Å (Ta–O–Rh 180°) and 4 Ba at 2.86 Å"}, "shortest_distances_of_other_pairs_Å": {"Ba–Rh": 3.51, "Ba–Ta": 3.51}, "lowest_mixture_of_other_formulas": [{"formula": "Ba5Ta4O15", "space_group": "P-3m1", "share_of_atoms": 0.6, "formation_energy_eV_per_atom": -3.315, "structure_is_from": "the Materials Project"}, {"formula": "Ba9Rh8O24", "space_group": "R-3c", "share_of_atoms": 0.325, "formation_energy_eV_per_atom": -1.952, "structure_is_from": "the Materials Project"}, {"formula": "Ba3Rh14O28", "space_group": "P-1", "share_of_atoms": 0.056, "formation_energy_eV_per_atom": -1.303, "structure_is_from": "the Materials Project"}, {"formula": "Rh", "share_of_atoms": 0.019}], "energy_above_that_mixture_meV_per_atom": -39}, "notes_on_the_results": {"notes": ["Through its 12 O, Ba shares faces with 6 Ba, 4 Rh and 4 Ta, and corners with 12 Ba. Through its 6 O, Rh shares faces with 8 Ba, and corners with 6 Ta. Through its 6 O, Ta shares faces with 8 Ba, and corners with 6 Rh.", "The crystal lies 17 meV per atom above another structure of this formula, one built by analogy with a form of Ba₂CrTaO₆, in space group P6_3/mmc. That structure has a formation energy of −2.753 eV per atom and 13.8 Å³ per atom, and is listed with 40 atoms in its primitive cell. On its own mesh of k-points, that structure's gap is 2.3 eV in r²SCAN.", "No moments survive from a start with parallel spins.", "The band gap is direct, at X. The conduction bands are as low at Γ, to within 0.01 eV."]}, "run_times": {"relaxation_and_ground_state": ["The learned potential PET-MAD, first guess at the structure, which DFT may not use (10 atoms): 14 s on 4 vCPUs (AMD EPYC).", "r²SCAN single point, 3 runs (10 atoms): from 6 s (4×4×4 k-mesh) to 8 s (7×7×7 k-mesh) on 4 vCPUs (AMD EPYC), summing to 21 s.", "r²SCAN relaxation (10 atoms, 4×4×4 k-mesh, 4 steps): 10 s on 4 vCPUs (AMD EPYC).", "r²SCAN single point with band energies, 2 runs (10 atoms, 4×4×4 k-mesh): 7 s (bands at 12 k-points) and 10 s (bands at 33 k-points) on 4 vCPUs.", "r²SCAN+SOC single point with band energies (10 atoms, 4×4×4 k-mesh, bands at 9 k-points): 20 s on 4 vCPUs (Intel Xeon).", "Together these used 5.5 vCPU-minutes."]}}